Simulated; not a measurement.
{"formula": "Y5Ir4Pd", "space_group": "P4/mmm", "property": "optical response and colour of a metal", "method": {"name": "r²SCAN", "program": "dft", "known_error": "In our tests on 21 metals, its reflectance near 633 nm missed the measured one by 4 percentage points in the median, but by 19 to 28 in copper, TiN and AuAl₂, and in an earlier test by 38 in VN."}, "notes": ["The spectrum is that of independent particles, without local fields or spin–orbit coupling. The free electrons' damping isn't calculated, but taken as 0.1 eV. The transitions between bands are smeared by 0.1 eV, and their lifetimes, which would smooth peaks and dips, are left out.", "A reflectance is a flat surface's at normal incidence, and the colour is that of its mirror reflection in daylight. They and ε are means over polarisations. The film is free-standing and has that mean ε, and the sunlight is AM1.5G. The sphere is far smaller than the wavelength, and a value for a range is a mean over photon energy. The dip is the lowest clear local minimum from 390 to 750 nm, and its place is only rough.", "These are the figures of the magnetic order that is given, and can change much with that order. The plasma energy and colour can be far off if the moments are false.", "The lowest plasmon is taken as the first energy at which ε₁ rises through zero with an ε₂ under 2, or under 5 if that zero is sharp. The strongest peak of energy loss can lie far higher. Over 8 eV ε₁ often grazes zero, so the plasmon can be many eV wide, and another zero could have counted. Its energy hasn't been tested against measurement."], "caution": "The crystal's structure or ground state is in some doubt; see the notes after the results.", "structure": {"cell": {"a": 3.379, "c": 17.708}, "sites": [["Y", "1a", 0, 0, 0], ["Y", "2g", 0, 0, 0.1975], ["Y", "2g", 0, 0, 0.394], ["Ir", "2h", 0.5, 0.5, 0.099], ["Ir", "2h", 0.5, 0.5, 0.2984], ["Pd", "1d", 0.5, 0.5, 0.5]], "relaxed_in": "r²SCAN", "starting_structure": "a calculated one from the Alexandria database"}, "values": {"unscreened_plasma_energy_of_free_electrons_eV": 4.23, "least_unscreened_plasma_energy_over_polarisations_eV": 3.66, "polarisation_of_plasmon_and_onset": "along c", "lowest_plasmon_eV": 11.31, "interband_onset_eV": null, "reflectance_percent": {"450 nm": 31, "550 nm": 51, "633 nm": 65, "650 nm": 66}, "permittivity_at_633_nm": {"ε1": -8.6, "ε2": 10}, "dip_in_reflectance": {"wavelength_nm": 440, "reflectance_percent": 31}, "interband_ε2": {"0.5 eV": 86, "0.75 eV": 67, "1 eV": 43, "1.25 eV": 28, "1.5 eV": 19, "2 eV": 9.4, "3 eV": 7.9, "5 eV": 12}, "plasmonic_quality_−ε1/ε2_at_633_nm": 0.85, "colour_CIELAB": {"L*": 77, "a*": 4, "b*": 23, "C*": 23}, "sunlight_absorbed_by_an_opaque_piece_percent": 37, "daylight_through_a_10_nm_film_percent": 45, "width_of_hyperbolic_range_eV": 0.0, "absorption_of_a_small_sphere_in_water_um2_per_um3": {"400 to 700 nm": 26, "700 to 1350 nm": 4.4}, "mean_interband_ε2_from_800_to_2500_nm": 46}, "ground_state": {"method": "r²SCAN", "program": "dft", "energy_above_hull_meV_per_atom": 6, "magnetic_order": "ferromagnetic", "kind_of_order_is_decided_in_this_method": false}, "notes_on_the_results": {"notes": ["The free electrons' plasma energy is 4.23 eV (3.7 across c and 5.2 along c). The plasmon is given for light polarised along c, where the crystal conducts best. That polarisation's ε₁ first rises through zero at 2.61 eV, but with an ε₂ of 5.4 that is too damped to count as a plasmon. The lowest zero that is sharp, or has little loss, is the plasmon at 11.31 eV.", "Up to 8 eV, the mean ε₂ of the transitions between bands has a local peak of 14 at 4.7 eV. For light polarised along c, the ε₂ of the transitions between bands is already over 1 at 0.3 eV, the lowest energy that is looked at, so no onset is given. A clear window, in which it stays under 1 just above the plasmon, is looked for only where the plasmon lies under 5 eV.", "At 633 nm, depending on the polarisation, it reflects 63% across c and 67% along c, a contrast of 4 points.", "Between 0.5 and 5 eV, a small sphere of it in water absorbs with its most prominent peak at 2.48 eV, where its cross-section for each volume is 36 μm² per μm³ and ε is −2.2 + 5.9i for the polarisation that absorbs most. The sphere's plasmon needs ε₁ near −3.5 and a small ε₂.", "From 4.77 eV to 4.95 eV, ε₁ is negative for one polarisation and positive for another, and that is the widest of several such stretches. But to count as hyperbolic it has to be larger in size than ε₂ in both, and no such range is 0.05 eV wide. Within that stretch it comes nearest at 4.84 eV, where ε is −1.2 + 14i across c and 1.1 + 13i along c.", "The remaining notes are on the crystal's structure and ground state.", "The magnetic order is undecided, since the lowest states are too close to rank with confidence. DFT often gives a metal weak moments that the real one lacks, so this one's may not be real.", "Spin–orbit coupling takes the ground state's largest spin moment from 0.22 to 0.15 μB."]}, "run_times": {"this_property": ["r²SCAN single point with independent-particle optics (10 atoms, 484 k-points, 242-point k-mesh for the optics, 181 bands, k·p interpolation between the k-points, spin-polarised): 1.7 min on 16 vCPUs (Intel Xeon)."]}}